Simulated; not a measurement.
{"formula": "Sr5Al2Sn5", "space_group": "C2/m", "property": "Bader charges", "method": {"name": "r²SCAN, with Bader's analysis of the density", "program": "our DFT code", "known_error": "In our tests on over 100 crystals, our DFT code's and VASP's mean charges of an element differed by 0.01 e in the median, and by about 0.3 e at most, in perchlorates, where our DFT code's match a calculation with all the electrons."}, "notes": ["Sites are numbered by element in the order of the structure's list, and are given only where an element's atoms differ by 0.05 e or more.", "A Bader charge is not an oxidation state: in a salt it's usually smaller, and in an alloy it also counts how the atoms share the space.", "Our own script averages the atoms' charges, and gives any maximum of the density on a bond between two like atoms of a non-metal or metalloid to those atoms.", "Electrons between the atoms, as in an electride, count as an atom's unless the density has a maximum there.", "The values leave out spin–orbit coupling."], "structure": {"cell": {"a": 16.97, "b": 4.657, "c": 12.885, "beta": 130.39}, "sites": [["Sr", "2a", 0, 0, 0], ["Sr", "4i", 0.1075, 0, 0.4265], ["Sr", "4i", 0.1996, 0, 0.8279], ["Al", "4i", 0.3613, 0, 0.7407], ["Sn", "2d", 0, 0.5, 0.5], ["Sn", "4i", 0.2473, 0, 0.3134], ["Sn", "4i", 0.4457, 0, 0.1681]], "relaxed_in": "r²SCAN", "starting_structure": "a calculated one from the Alexandria database"}, "values": {"mean_charges_e": {"Sr": 1.35, "Al": 0.52, "Sn": -1.56}, "charges_of_unlike_sites_e": {"Sn1": -0.8, "Sn2": -1.73, "Sn3": -1.78}, "mean_basin_volumes_Å3": {"Sr": 21.7, "Al": 21.4, "Sn": 47.3}}, "ground_state": {"method": "r²SCAN", "program": "our DFT code", "energy_above_hull_meV_per_atom": 92, "magnetic_order": "none"}, "run_times": {"this_property": ["Our DFT code, r²SCAN single point with Bader charges (12 atoms, 240 k-points): 19 s on 16 vCPUs (Intel Xeon)."]}}